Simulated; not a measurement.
{"formula": "Y3InB", "space_group": "Pm-3m", "property": "relaxed structure and formation energy", "method": {"name": "r²SCAN", "program": "dft", "known_error": "On alloys and other crystals with few anions or none in our tests, it missed measured formation enthalpies by 0.05 eV per atom and volumes by 1.5% on average. Its competing phases and elements may have used any of our builds. Put on one zero, their energies agreed within 0.13 meV per atom in nine of ten, but about one magnetic run in fifty ended in another state."}, "notes": ["A learned potential took the relaxation's first steps, and DFT finished it. No distortion of lower symmetry was looked for, except any that an order of spins or orbitals brings, so the crystal may be unstable against one.", "The hull is built from a list of measured and predicted phases of these elements, in the same method. Most of those were relaxed by a learned potential and then loosely by DFT, which in a few left the potential's cell as it was.", "In our tests the cohesive energies of 22 transition metals missed by 0.4 eV per atom on average, and a compound carries its elements' errors in proportion.", "The states at the Fermi level are averaged over about 0.1 eV.", "Our list of phases has no other structure of this formula, so none was compared."], "structure": {"cell": {"a": 5.049}, "sites": [["Y", "3c", 0, 0.5, 0.5], ["In", "1a", 0, 0, 0], ["B", "1b", 0.5, 0.5, 0.5]], "relaxed_in": "r²SCAN", "before_relaxation": {"source": "a calculated one from the Alexandria database", "space_group": "Pm-3m", "cell": {"a": 5.05}, "sites": [["Y", "3c", 0, 0.5, 0.5], ["In", "1a", 0, 0, 0], ["B", "1b", 0.5, 0.5, 0.5]]}}, "values": {"formation_energy_eV_per_atom": -0.403, "energy_above_hull_meV_per_atom": 83, "cohesive_energy_eV_per_atom": 4.59, "band_gap_eV": 0.0, "states_at_fermi_level_per_eV_per_atom": 0.96, "unenhanced_sommerfeld_coefficient_mJ_per_K2_per_mol_of_atoms": 2.27, "density_g_per_cm3": 5.06, "volume_Å3_per_atom": 25.74, "magnetic_order": "none", "dimensions_of_bonding": 3, "is_polar": false, "nearest_neighbours_Å": {"Y–B": 2.52, "Y–In": 3.57}, "neighbours": {"Y": "2 B at 2.52 Å (180° apart), 8 Y at 3.57 Å and 4 In at 3.57 Å", "In": "12 Y at 3.57 Å [cuboctahedron]", "B": "6 Y at 2.52 Å [BY₆ octahedron]"}, "lowest_mixture_of_other_formulas": [{"formula": "Y2In", "space_group": "P6_3/mmc", "share_of_atoms": 0.6, "formation_energy_eV_per_atom": -0.495, "structure_is_from": "the Materials Project"}, {"formula": "YB2", "space_group": "P6/mmm", "share_of_atoms": 0.3, "formation_energy_eV_per_atom": -0.629, "structure_is_from": "the Materials Project"}, {"formula": "Y", "share_of_atoms": 0.1}], "energy_above_that_mixture_meV_per_atom": 83}, "notes_on_the_results": {"notes": ["The formation energy is relative to hcp Y (ferromagnetic in r²SCAN, unlike the real metal; the moments lower that metal by about 40 meV per Y atom), tetragonal In and α-rhombohedral B.", "No lower state came from starting with parallel or opposed spins."]}, "run_times": {"relaxation_and_ground_state": ["The learned potential PET-MAD, first guess at the structure, which DFT may not use (5 atoms): 14 s on 4 vCPUs (AMD EPYC).", "r²SCAN single point, 13 runs: from 5 s (5 atoms, 256 k-points, light settings) to 29 s (10 atoms, 128 k-points, spin-polarised, light settings) on 4 vCPUs (Intel Xeon), summing to 3.4 min.", "r²SCAN relaxation (5 atoms, 500 k-points, 4 steps): 13 s on 4 vCPUs (Intel Xeon).", "r²SCAN single point with band energies (5 atoms, 500 k-points, bands at 78 k-points): 14 s on 4 vCPUs (Intel Xeon).", "Together these used 16 vCPU-minutes."]}}